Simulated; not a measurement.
{"formula": "Tl2MgBr8", "space_group": "C2/c", "property": "orbital make-up of the electronic states", "method": {"name": "r²SCAN+rVV10, with Löwdin's projections of the states", "program": "our DFT code", "known_error": "In our tests on 61 crystals, our DFT code and VASP agreed within 0.05 eV on a centre and 1 point on a share nine times in ten, but another choice of orbitals often changes a share by 10 to 60% of itself, and typically moves a centre by 0.1 eV, or by 0.3 for an early metal's d and 0.7 for a metal's p."}, "notes": ["Our DFT code projects the states on free atoms' orbitals, made orthogonal by Löwdin's method, and our own script averages over energy, so counts and shares are approximate.", "A shell's centre is the mean energy of the middle 80% of its filled states, over all its element's atoms, and its marks are the means around their 10% and 90% points. Its count includes its share of the bonds, so a formally empty shell has one too.", "Energies are from the valence-band top, and states are counted down to −17 eV. A shell may have gaps between its marks, so its centre is a mean and needn't be a level. Weight in a distant band can pull a mark far out, and the centre too.", "The shares of the highest filled and the lowest empty state are means over any states that are degenerate with them. Those within 0.3 eV can differ, since a flatter band nearby can outweigh that state.", "The rest of the states lies in shells that aren't named, such as most elements' outer s, or in no orbital, as between the atoms. Most metals' empty p shells aren't projected on, so their neighbours' counts and shares take in part of that weight.", "These states are calculated without spin–orbit coupling, which would split Br 4p and Tl 6p.", "The remaining notes are on the crystal's structure and ground state.", "The gap of a halide in r²SCAN+rVV10 is typically 25 to 35% too narrow, by our tests."], "values": {"filled_shells": {"Tl 6s": {"electrons_per_atom": 1.2, "centre_eV": -5.92, "lower_mark_eV": -11.8, "upper_mark_eV": -5.1}, "Tl 6p": {"electrons_per_atom": 1.4, "centre_eV": null, "lower_mark_eV": null, "upper_mark_eV": -1.4}, "Br 4p": {"electrons_per_atom": 5.4, "centre_eV": -1.45, "lower_mark_eV": -3.4, "upper_mark_eV": -0.4}}, "shares_within_0.3_eV_of_the_valence_band_top_percent": {"Br 4p": 98, "the rest": 1}, "shares_within_0.3_eV_of_the_conduction_band_bottom_percent": {"Br 4p": 52, "Tl 6s": 39, "Tl 6p": 2, "the rest": 7}, "shares_of_the_highest_filled_state_percent": {"Br 4p": 99, "the rest": 1}, "shares_of_the_lowest_empty_state_percent": {"Br 4p": 50, "Tl 6s": 40, "Tl 6p": 1, "the rest": 9}}, "structure": {"cell": {"a": 18.749, "b": 8.054, "c": 13.051, "beta": 133.57}, "sites": [["Tl", "8f", 0.0922, 0.2643, 0.0406], ["Mg", "4e", 0, 0.0195, 0.25], ["Br", "8f", 0.0837, 0.2147, 0.7144], ["Br", "8f", 0.0885, 0.2733, 0.2374], ["Br", "8f", 0.1595, -0.0137, 0.027], ["Br", "8f", 0.1773, 0.5274, 0.0662]], "relaxed_in": "r²SCAN+rVV10", "starting_structure": "a calculated one from the Alexandria database"}, "ground_state": {"method": "r²SCAN+rVV10", "program": "our DFT code", "energy_above_hull_meV_per_atom": 43, "magnetic_order": "none"}, "notes_on_the_results": {"notes": ["Part of Tl 6p lies far down, among the s bands, which pull its lower mark down to −14.2 eV, and can pull its centre too, which comes out at −5.61 eV, so neither is given as a value."]}, "run_times": {"this_property": ["Our DFT code, r²SCAN+rVV10 single point with density of states (22 atoms, 4×4×4 k-mesh, 8×8×8 k-mesh for the density of states): 2.0 min on 16 vCPUs (Intel Xeon)."]}}